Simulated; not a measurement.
{"material": "Nb₃In on AlGaN₂(10-10)", "family": "contacts to nitride semiconductors", "design": {"semiconductor": "AlGaN2", "face": "(10-10)", "contact": "Nb3In"}, "name": "Nb₃In on AlGaN₂(10-10)", "semiconductor": "AlGaN2", "semiconductor_face": "(10-10)", "contact": "Nb3In", "contact_structure": "relaxed from COD 1538629", "contact_space_group": "Pm-3n", "spin": "none, so any magnetic order is left out", "terminating_element": null, "segregated_element": null, "method": "Periodic cells of alternating semiconductor and contact, each with two interfaces and its own orientation of the contact, which takes the strain. The learned potential PET-MAD chose each cell's endings and arrangement. Our DFT code then relaxed all but the semiconductor's middle in r²SCAN (PAW, 480 eV). A barrier joins r²SCAN's Fermi level to the bulk's HSE06 band edges through the electrostatic potential in that middle, with spin–orbit coupling in the valence edge. It is the named face's, and the interface energy is the mean of that face's and the opposite one's. The interface energy is against the bulk semiconductor and the strained contact, whose strain energy is the learned potential's, at the chemical potentials given, which are in the middle of any range that is left free, and against the pure element for any added atoms. That with no reservoir has each cell at the potentials that favour it least, of those that the two crystals allow with the difference between the two mixed elements held as given. A relaxation has settled once its forces are under 0.12 eV/Å and the next step promises under 0.03 eV, or once they are under 0.35 eV/Å and two steps have gained under 0.03 eV.", "check_against_measurements": {"summary": "This method failed its comparison with measurements on such contacts. Against published electron barriers of 13 contacts on GaN and AlN, it was 1.16 eV off (root mean square), though studies of n-type and p-type layers differ by more than that among themselves. Within one study, the difference between two contacts was 1.00 eV off, which is worse than the 0.42 eV of predicting none. AlGaN₂, BN, most compounds and interface energies are unchecked. That comparison came before the search was made to favour stoichiometric faces, and a rerun of most of its cases was still worse than predicting none. The calculated gaps of GaN and AlN are 3.15 and 5.61 eV, against a measured 3.43 (Liu et al., MRS Proceedings) and 6.02 (Physical Review B 82, 075208, 2010). So these values are this method's, and aren't known to be a real contact's.", "properties": {}}, "notes": ["with one cell, the barrier is that of the arrangement found, and another search could give a different one", "this face is nonpolar, but the ordered crystal's two sides differ, so the barrier is one side's, and is rough, as the potential's slope in the semiconductor's middle is followed in a straight line to the face", "every interface is clean and at 0 K; the search lets the outer 3 to 4 Å of each crystal mix, which for a reactive metal can take up most or all of the contact, as that may be only 11 Å thick", "the search is short and can miss the lowest arrangement, and the barriers have no image lowering or band bending", "the k-mesh is shifted to leave out the zone's centre, so states at a band's very edge aren't sampled; a negative barrier means that the Fermi level lies in the band, and its size is rough", "VASP supplied the band edges' small steps from the k-mesh to the true extrema, and the spin–orbit shift", "the two mixed elements' chemical potentials differ as the energies of formation of AlN and GaN do, or as nearly as the contact allows", "in choosing the cells, any more or less N than a stoichiometric face has was priced at whichever end of the semiconductor's range of chemical potentials favours it least", "AlGaN₂ is an ordered crystal, which stands for the alloy with equal parts"], "electron_barrier_eV": 1.85, "hole_barrier_eV": 2.33, "hse06_band_gap_eV": 4.18, "interface_energy_J_per_m2": 0.81, "interface_energy_with_no_reservoir_J_per_m2": 0.98, "values_are": "means over the cells", "cells_without_a_result": 0, "barrier_standard_error_eV": 0.27, "barrier_standard_error_is": "from the 0.27 eV by which such a contact's cells usually scatter", "chemical_potentials_against_the_elements_eV": {"Al": -2.6, "Ga": -0.65, "N": -0.65, "Nb": -0.03, "In": -0.1}, "cells": [{"contact_face": "(210)", "contact_strains_percent": [6.0, -4.0], "area_angstrom2": 64.1, "formula": "Al32Ga36In11N70Nb35", "electron_barrier_eV": 1.85, "hole_barrier_eV": 2.33, "interface_energy_J_per_m2": 0.81, "rough_electron_barrier_at_the_opposite_face_eV": 1.44, "k_mesh": [6, 2, 1], "largest_force_eV_per_angstrom": 0.045, "relaxation_settled": true, "thickest_mixed_layer_angstrom": 0.5, "contact_atoms": 46, "contact_atoms_over_3.6_angstrom_from_the_semiconductors": 28, "structure_from_the_learned_potential": {"lattice_angstrom": [[0.0, 5.098, 0.0], [-12.582, 0.0, 0.0], [-5.432, -0.505, 37.202]], "species": ["Nb", "Nb", "In", "Nb", "Nb", "Nb", "In", "In", "Nb", "Nb", "Nb", "Nb", "Nb", "Ga", "Ga", "N", "N", "N", "Ga", "N", "Ga", "Al", "N", "Al", "N", "Al", "Al", "N", "N", "N", "N", "N", "Ga", "N", "Ga", "Ga", "Ga", "Al", "N", "Al", "N", "Al", "N", "Al", "N", "Ga", "N", "Ga", "N", "Ga", "N", "Ga", "N", "Al", "N", "Al", "N", "Al", "N", "Al", "N", "Ga", "N", "Ga", "N", "Ga", "N", "Ga", "N", "Al", "N", "Al", "N", "Al", "N", "Al", "N", "Ga", "N", "Ga", "N", "Ga", "N", "Ga", "N", "Al", "N", "Al", "N", "Al", "N", "Al", "N", "Ga", "N", "Ga", "N", "Ga", "N", "Ga", "N", "Al", "N", "Al", "N", "Al", "N", "Al", "N", "Ga", "N", "Ga", "N", "Ga", "N", "Ga", "N", "Al", "Al", "Al", "Al", "N", "N", "N", "N", "N", "N", "N", "Ga", "Ga", "N", "Ga", "Ga", "Al", "Al", "Al", "N", "Al", "N", "N", "N", "N", "N", "N", "Ga", "Ga", "N", "Ga", "Ga", "Nb", "N", "Nb", "Nb", "In", "Nb", "N", "Nb", "Nb", "In", "Nb", "Nb", "Nb", "Nb", "Nb", "In", "Nb", "In", "Nb", "Nb", "Nb", "In", "Nb", "Nb", "Nb", "In", "Nb", "Nb", "Nb", "In", "Nb", "Nb", "Nb", "In", "Nb"], "cartesian_positions_angstrom": [[-4.788, 4.489, -14.321], [-1.59, 0.578, -14.16], [-11.036, 0.468, -14.116], [-4.802, 1.83, -14.144], [-7.978, 0.628, -14.038], [-9.794, 2.988, -13.179], [-2.375, 3.149, -13.151], [-6.906, 3.307, -12.7], [-12.542, 1.721, -11.915], [-12.568, 4.33, -11.764], [-9.483, 0.408, -11.581], [-3.083, 0.627, -11.636], [-6.201, 0.779, -11.544], [-4.574, 2.956, -10.574], [-10.627, 2.839, -10.528], [-4.659, 5.073, -10.509], [-11.17, 0.541, -10.488], [-1.41, 0.598, -10.474], [-8.028, 2.631, -10.436], [-7.853, 0.587, -10.361], [-1.853, 2.763, -10.406], [-11.04, 5.139, -8.636], [-10.97, 3.24, -8.66], [-1.542, 5.143, -8.624], [-7.867, 3.214, -8.622], [-4.708, 5.033, -8.574], [-7.865, 5.095, -8.562], [-4.724, 3.154, -8.598], [-1.608, 3.251, -8.581], [-3.138, 0.577, -7.736], [-9.453, 0.592, -7.724], [-6.279, 0.557, -7.716], [-12.568, 2.562, -7.762], [-12.578, 0.606, -7.713], [-6.289, 2.512, -7.724], [-9.441, 2.549, -7.691], [-3.162, 2.526, -7.682], [-6.288, -0.003, -5.878], [-6.295, 3.202, -5.918], [-3.14, 0.006, -5.887], [-3.149, 3.213, -5.894], [-12.58, 0.012, -5.89], [-12.577, 3.213, -5.935], [-9.443, 0.013, -5.886], [-9.435, 3.219, -5.903], [-7.864, 2.55, -4.994], [-7.864, 0.584, -4.994], [-4.718, 2.55, -4.994], [-4.718, 0.584, -4.994], [-1.573, 2.55, -4.994], [-1.573, 0.584, -4.994], [-11.009, 2.55, -4.994], [-11.009, 0.584, -4.994], [-4.718, 0.012, -3.178], [-4.718, 3.217, -3.178], [-1.573, 0.012, -3.178], [-1.573, 3.217, -3.178], [-11.009, 0.012, -3.178], [-11.009, 3.217, -3.178], [-7.864, 0.012, -3.178], [-7.864, 3.217, -3.178], [-6.291, 2.55, -2.27], [-6.291, 0.584, -2.27], [-3.145, 2.55, -2.27], [-3.145, 0.584, -2.27], [-12.582, 2.55, -2.27], [-12.582, 0.584, -2.27], [-9.436, 2.55, -2.27], [-9.436, 0.584, -2.27], [-3.145, 0.012, -0.454], [-3.145, 3.217, -0.454], [-12.582, 0.012, -0.454], [-12.582, 3.217, -0.454], [-9.436, 0.012, -0.454], [-9.436, 3.217, -0.454], [-6.291, 0.012, -0.454], [-6.291, 3.217, -0.454], [-4.718, 2.55, 0.454], [-4.718, 0.584, 0.454], [-1.573, 2.55, 0.454], [-1.573, 0.584, 0.454], [-11.009, 2.55, 0.454], [-11.009, 0.584, 0.454], [-7.864, 2.55, 0.454], [-7.864, 0.584, 0.454], [-1.573, 0.012, 2.27], [-1.573, 3.217, 2.27], [-11.009, 0.012, 2.27], [-11.009, 3.217, 2.27], [-7.864, 0.012, 2.27], [-7.864, 3.217, 2.27], [-4.718, 0.012, 2.27], [-4.718, 3.217, 2.27], [-3.145, 2.55, 3.178], [-3.145, 0.584, 3.178], [-12.582, 2.55, 3.178], [-12.582, 0.584, 3.178], [-9.436, 2.55, 3.178], [-9.436, 0.584, 3.178], [-6.291, 2.55, 3.178], [-6.291, 0.584, 3.178], [-12.582, 0.012, 4.994], [-12.582, 3.217, 4.994], [-9.436, 0.012, 4.994], [-9.436, 3.217, 4.994], [-6.291, 0.012, 4.994], [-6.291, 3.217, 4.994], [-3.145, 0.012, 4.994], [-3.145, 3.217, 4.994], [-1.57, 2.551, 5.898], [-1.575, 0.586, 5.903], [-11.01, 2.553, 5.904], [-11.009, 0.586, 5.91], [-7.864, 2.55, 5.886], [-7.862, 0.589, 5.898], [-4.718, 2.553, 5.89], [-4.721, 0.59, 5.902], [-7.861, 5.111, 7.699], [-4.727, 5.115, 7.703], [-1.574, 5.105, 7.706], [-11.006, 5.106, 7.717], [-7.862, 3.221, 7.706], [-4.719, 3.222, 7.719], [-1.565, 3.211, 7.735], [-11.008, 3.21, 7.748], [-3.156, 0.589, 8.61], [-9.42, 0.586, 8.614], [-0.009, 0.574, 8.618], [-3.147, 2.548, 8.602], [-6.296, 2.558, 8.599], [-6.298, 0.597, 8.626], [-9.417, 2.545, 8.614], [-12.58, 2.534, 8.646], [-3.182, 5.12, 10.399], [-12.57, 5.102, 10.417], [-9.427, 5.114, 10.415], [-6.308, 3.255, 10.42], [-6.298, 5.14, 10.431], [-3.152, 3.235, 10.431], [-9.366, 3.228, 10.45], [-12.581, 3.209, 10.52], [-10.995, 0.627, 11.182], [-1.609, 0.57, 11.284], [-4.733, 0.658, 11.3], [-4.729, 2.659, 11.352], [-10.915, 2.552, 11.364], [-7.87, 0.614, 11.386], [-7.82, 2.59, 11.392], [-1.634, 2.576, 11.415], [-1.624, 0.145, 13.284], [-7.728, 3.161, 13.297], [-4.914, 0.908, 13.372], [-7.741, 0.098, 13.418], [-11.059, 0.332, 13.429], [-12.54, 2.967, 13.512], [-3.441, 4.594, 13.854], [-5.245, 3.493, 13.915], [-9.806, 2.887, 14.218], [-2.472, 2.532, 14.835], [-7.555, 2.537, 15.422], [-9.32, 0.167, 15.808], [-12.498, 1.412, 15.883], [-3.165, 5.114, 15.97], [-12.513, 3.949, 15.989], [-6.271, 0.012, 16.07], [-4.958, 2.517, 16.576], [-10.024, 2.696, 17.14], [-2.585, 2.688, 17.806], [-4.345, 0.05, 18.356], [-7.561, 3.875, 18.375], [-1.288, 0.141, 18.336], [-7.569, 1.367, 18.331], [-10.777, 0.147, 18.324], [-12.535, 2.679, 18.82], [-5.078, 2.606, 19.538], [-10.224, 2.667, 20.134], [-11.958, 0.116, 20.706], [-2.631, 3.909, 20.698], [-8.876, 0.126, 20.651], [-2.645, 1.341, 20.752], [-5.788, 0.06, 20.749], [-7.557, 2.659, 21.151], [-0.22, 2.658, 21.74], [-5.179, 2.541, 22.547]]}, "structure_relaxed_in_r2scan": {"lattice_angstrom": [[0.0, 5.098, 0.0], [-12.582, 0.0, 0.0], [-5.469, -0.616, 37.149]], "species": ["Nb", "Nb", "In", "Nb", "Nb", "Nb", "In", "In", "Nb", "Nb", "Nb", "Nb", "Nb", "Ga", "Ga", "N", "N", "N", "Ga", "N", "Ga", "Al", "N", "Al", "N", "Al", "Al", "N", "N", "N", "N", "N", "Ga", "N", "Ga", "Ga", "Ga", "Al", "N", "Al", "N", "Al", "N", "Al", "N", "Ga", "N", "Ga", "N", "Ga", "N", "Ga", "N", "Al", "N", "Al", "N", "Al", "N", "Al", "N", "Ga", "N", "Ga", "N", "Ga", "N", "Ga", "N", "Al", "N", "Al", "N", "Al", "N", "Al", "N", "Ga", "N", "Ga", "N", "Ga", "N", "Ga", "N", "Al", "N", "Al", "N", "Al", "N", "Al", "N", "Ga", "N", "Ga", "N", "Ga", "N", "Ga", "N", "Al", "N", "Al", "N", "Al", "N", "Al", "N", "Ga", "N", "Ga", "N", "Ga", "N", "Ga", "N", "Al", "Al", "Al", "Al", "N", "N", "N", "N", "N", "N", "N", "Ga", "Ga", "N", "Ga", "Ga", "Al", "Al", "Al", "N", "Al", "N", "N", "N", "N", "N", "N", "Ga", "Ga", "N", "Ga", "Ga", "Nb", "N", "Nb", "Nb", "In", "Nb", "N", "Nb", "Nb", "In", "Nb", "Nb", "Nb", "Nb", "Nb", "In", "Nb", "In", "Nb", "Nb", "Nb", "In", "Nb", "Nb", "Nb", "In", "Nb", "Nb", "Nb", "In", "Nb", "Nb", "Nb", "In", "Nb"], "cartesian_positions_angstrom": [[-4.761, 4.576, -14.294], [-1.581, 0.562, -14.149], [-11.0, 0.499, -14.128], [-4.835, 1.922, -14.194], [-7.944, 0.77, -14.04], [-9.752, 2.979, -13.079], [-2.407, 3.132, -13.119], [-6.886, 3.44, -12.683], [-12.567, 1.72, -11.952], [-12.556, 4.313, -11.81], [-9.466, 0.385, -11.556], [-3.073, 0.566, -11.644], [-6.189, 0.9, -11.523], [-4.524, 2.994, -10.641], [-10.744, 2.771, -10.468], [-4.693, 5.073, -10.516], [-11.14, 0.582, -10.454], [-1.417, 0.6, -10.477], [-8.102, 2.684, -10.482], [-7.866, 0.651, -10.335], [-1.805, 2.744, -10.387], [-11.031, 5.142, -8.628], [-10.969, 3.248, -8.606], [-1.544, 5.139, -8.634], [-7.875, 3.232, -8.632], [-4.714, 5.034, -8.592], [-7.867, 5.112, -8.569], [-4.717, 3.16, -8.608], [-1.605, 3.25, -8.554], [-3.14, 0.578, -7.735], [-9.449, 0.606, -7.706], [-6.279, 0.569, -7.714], [-12.571, 2.564, -7.75], [-12.58, 0.608, -7.706], [-6.29, 2.527, -7.753], [-9.426, 2.56, -7.686], [-3.172, 2.53, -7.69], [-6.288, -0.0, -5.894], [-6.296, 3.202, -5.92], [-3.142, 0.005, -5.903], [-3.149, 3.211, -5.885], [-12.582, 0.012, -5.898], [-12.577, 3.214, -5.916], [-9.441, 0.015, -5.892], [-9.433, 3.222, -5.885], [-7.864, 2.55, -4.994], [-7.864, 0.584, -4.994], [-4.718, 2.55, -4.994], [-4.718, 0.584, -4.994], [-1.573, 2.55, -4.994], [-1.573, 0.584, -4.994], [-11.009, 2.55, -4.994], [-11.009, 0.584, -4.994], [-4.718, 0.012, -3.178], [-4.718, 3.217, -3.178], [-1.573, 0.012, -3.178], [-1.573, 3.217, -3.178], [-11.009, 0.012, -3.178], [-11.009, 3.217, -3.178], [-7.864, 0.012, -3.178], [-7.864, 3.217, -3.178], [-6.291, 2.55, -2.27], [-6.291, 0.584, -2.27], [-3.145, 2.55, -2.27], [-3.145, 0.584, -2.27], [-12.582, 2.55, -2.27], [-12.582, 0.584, -2.27], [-9.436, 2.55, -2.27], [-9.436, 0.584, -2.27], [-3.145, 0.012, -0.454], [-3.145, 3.217, -0.454], [-12.582, 0.012, -0.454], [-12.582, 3.217, -0.454], [-9.436, 0.012, -0.454], [-9.436, 3.217, -0.454], [-6.291, 0.012, -0.454], [-6.291, 3.217, -0.454], [-4.718, 2.55, 0.454], [-4.718, 0.584, 0.454], [-1.573, 2.55, 0.454], [-1.573, 0.584, 0.454], [-11.009, 2.55, 0.454], [-11.009, 0.584, 0.454], [-7.864, 2.55, 0.454], [-7.864, 0.584, 0.454], [-1.573, 0.012, 2.27], [-1.573, 3.217, 2.27], [-11.009, 0.012, 2.27], [-11.009, 3.217, 2.27], [-7.864, 0.012, 2.27], [-7.864, 3.217, 2.27], [-4.718, 0.012, 2.27], [-4.718, 3.217, 2.27], [-3.145, 2.55, 3.178], [-3.145, 0.584, 3.178], [-12.582, 2.55, 3.178], [-12.582, 0.584, 3.178], [-9.436, 2.55, 3.178], [-9.436, 0.584, 3.178], [-6.291, 2.55, 3.178], [-6.291, 0.584, 3.178], [-12.582, 0.012, 4.994], [-12.582, 3.217, 4.994], [-9.436, 0.012, 4.994], [-9.436, 3.217, 4.994], [-6.291, 0.012, 4.994], [-6.291, 3.217, 4.994], [-3.145, 0.012, 4.994], [-3.145, 3.217, 4.994], [-1.57, 2.551, 5.91], [-1.575, 0.588, 5.895], [-11.011, 2.553, 5.914], [-11.008, 0.589, 5.899], [-7.864, 2.55, 5.893], [-7.861, 0.592, 5.885], [-4.718, 2.553, 5.898], [-4.72, 0.592, 5.892], [-7.858, 5.117, 7.696], [-4.727, 5.12, 7.706], [-1.576, 5.109, 7.711], [-11.007, 5.114, 7.719], [-7.863, 3.226, 7.696], [-4.717, 3.226, 7.711], [-1.564, 3.212, 7.734], [-11.014, 3.215, 7.743], [-3.157, 0.596, 8.598], [-9.416, 0.598, 8.591], [-0.009, 0.584, 8.601], [-3.149, 2.551, 8.619], [-6.296, 2.566, 8.606], [-6.298, 0.608, 8.609], [-9.42, 2.554, 8.622], [-12.581, 2.536, 8.667], [-3.193, 5.127, 10.408], [-12.57, 5.109, 10.42], [-9.419, 5.13, 10.409], [-6.315, 3.27, 10.4], [-6.296, 5.152, 10.436], [-3.155, 3.243, 10.429], [-9.373, 3.246, 10.433], [-12.584, 3.218, 10.521], [-10.989, 0.646, 11.143], [-1.604, 0.578, 11.244], [-4.735, 0.678, 11.277], [-4.74, 2.662, 11.346], [-10.908, 2.572, 11.377], [-7.871, 0.635, 11.361], [-7.827, 2.592, 11.378], [-1.648, 2.574, 11.427], [-1.608, 0.194, 13.257], [-7.769, 3.211, 13.251], [-4.908, 0.955, 13.404], [-7.739, 0.103, 13.405], [-11.045, 0.381, 13.391], [-12.568, 3.027, 13.448], [-3.426, 4.625, 13.798], [-5.245, 3.54, 13.898], [-9.783, 2.947, 14.221], [-2.469, 2.55, 14.806], [-7.504, 2.525, 15.405], [-9.315, 0.16, 15.788], [-12.463, 1.477, 15.868], [-3.233, 5.103, 15.899], [-12.404, 3.97, 15.899], [-6.282, 0.007, 16.063], [-4.928, 2.521, 16.514], [-9.977, 2.693, 17.139], [-2.59, 2.635, 17.791], [-4.316, -0.004, 18.336], [-7.52, 3.833, 18.369], [-1.286, 0.102, 18.281], [-7.567, 1.339, 18.345], [-10.8, 0.134, 18.286], [-12.526, 2.644, 18.729], [-5.078, 2.547, 19.501], [-10.216, 2.615, 20.111], [-11.938, 0.108, 20.662], [-2.665, 3.86, 20.598], [-8.896, 0.075, 20.607], [-2.649, 1.28, 20.701], [-5.82, 0.001, 20.686], [-7.572, 2.614, 21.1], [-0.248, 2.664, 21.681], [-5.229, 2.476, 22.502]]}}], "notes_on_the_results": {"notes": ["the search could add or remove atoms at the chemical potentials given, as if from a reservoir, and the interface energy includes what that gained; had the two crystals been their only source, with pure elements left over or the alloy's proportions shifted, the same cells would give 0.98 J/m², or less if those elements reacted in turn"]}, "run_times": ["structure search with the learned potential PET-MAD (184 atoms): 1,294 s on 16 vCPUs (AMD EPYC).", "r²SCAN relaxation in our DFT code (184 atoms): 497 s on 16 vCPUs (AMD EPYC).", "r²SCAN single point in our DFT code (184 atoms): 1,236 s on 16 vCPUs (AMD EPYC)."]}